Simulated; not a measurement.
{"material": "amorphous SiO₂/largely crystalline HfO₂ with an oxide layer of 50% Be and 50% Zr", "family": "dipole layers between amorphous silica and largely crystalline hafnia", "design": {"dopant": "Zr", "codopant": "Be", "share": 50}, "added_cations_1e14_per_cm2": {"Be": 3.63, "Zr": 3.63}, "method": "Learned potentials made this structure. NEP89 quenched the two films, and PET-MAD relaxed them, and then, with every mass set to 25 u, melted the middle of the stack at 5000 K, held it at 3200 K for 4.5 ps, cooled it to 1400 K in 9 ps and then to 100 K, and relaxed it. r²SCAN at 500 eV (PAW, Γ point, dipole correction) then relaxed it for up to 12 steps, towards 0.12 eV/Å. Atoms tagged 0 stayed where the potentials put them, and those tagged 2 moved as one body. The undoped stacks' and crystalline oxides' values were calculated beforehand in the DFT code, with the same PAW files. A threshold shift is the vacuum step of a blank, which is the same stack with a layer of HfO₂, less this stack's.", "check_against_measurements": "This method missed its check: for six elements, differences between mean shifts were 0.32 V off, where 0.25 was allowed and predicting no change gives 0.44. That supports a large change's direction, and not its size. The other quantities are unchecked. No measured shift was compared for Be. No measured shift was compared for Zr.", "limits": "There is no silicon channel, gate metal or fixed charge, and the layer was put at the interface by hand. The potentials have no explicit long-range electrostatics. PET-MAD's energies favour large dipoles more than r²SCAN's do, so it probably exaggerates differences between layers. The slab's free faces can set its gap. The melt's height is fixed by an assumed volume for each oxide, which the added thickness mostly repeats.", "note": "This is one small glass. Its step scatters from glass to glass by 0.6 to 1.2 V, depending on the layer, so only the mean of many is a prediction. A state's shares are as the DFT code divides it among the atoms, and another division would give other shares.", "zero_of_the_shifts": "The blank only adds HfO₂ to HfO₂, which should shift nothing, yet its vacuum step lies 0.26 ± 0.05 V from that of the stack with no layer, for an unknown cause. So the zero of these shifts is unsure by about that much, and those from the blank were mostly more negative than the measured ones.", "threshold_shift_of_all_cells_V": {"mean": 0.034, "standard_error": 0.067, "cells": 128, "mean_from_the_stack_with_no_layer": 0.299}, "r2SCAN": {"vacuum_step_hafnia_less_silica_eV": -2.737, "slab_gap_eV": 3.454, "highest_filled_state_shares": {"Si": 0.02, "O": 0.94, "Hf": 0.0, "Zr": 0.01, "Be": 0.04}, "lowest_empty_state_shares": {"Si": 0.0, "O": 0.39, "Hf": 0.6, "Zr": 0.01, "Be": 0.0}, "threshold_shift_V": 1.365, "largest_force_left_eV_per_angstrom": 0.119, "dopants": {"Be": {"effective_coordination_number": 3.19, "oxygen_bond_angstrom": 1.584, "share_of_its_oxygens_on_Si": 0.45, "share_of_its_oxygens_on_Hf": 0.36}, "Zr": {"effective_coordination_number": 4.84, "oxygen_bond_angstrom": 2.061, "share_of_its_oxygens_on_Si": 0.28, "share_of_its_oxygens_on_Hf": 0.61}}, "Si_O_Si_bridges": 42, "oxygens_on_one_Si": 12, "O_O_bonds": 0}, "structure_from_the_learned_potentials": {"cell_angstrom": [10.5, 10.5, 28.0], "elements": "Si Si Si O Si O Si O O O O Si Si Si Si O O Si O Si Si O O Si O Si O O Si O O Si O Si O Si Si O Si Si Si O O O O O O O O Si O O O O Si O O O O O O O O O O O O O O O O O O Hf Hf O O O O O O O O O Hf O O O O O O O O Hf O O O Hf O Hf O O Hf O Hf Hf Hf O O O Hf O O Hf Hf O O Hf O O Hf Hf O O O Hf Hf O O Hf Hf O Hf O O O O Hf Hf O O Hf O O O O Zr O O Zr O O O O O Zr O O Be Be Be Zr O Be", "tags": "10111100011101110101110110100110100001000111000001010100100100000101011121111211211122212221211122121122112222222211222211212111121121211212122111111111111111111111", "positions_angstrom": [[3.05, 7.692, 11.107], [4.583, 10.281, 5.959], [5.547, 6.099, 10.942], [0.672, 10.065, 10.559], [7.628, 8.803, 14.956], [8.183, 3.724, 9.929], [7.96, 3.932, 8.345], [3.571, 0.845, 5.201], [2.392, 4.998, 7.464], [1.835, 1.489, 11.711], [6.02, 6.84, 9.558], [6.74, 6.226, 13.757], [2.43, 1.911, 5.718], [2.314, 7.594, 13.906], [4.434, 3.208, 10.213], [2.838, 0.765, 9.557], [4.439, 0.126, 7.562], [1.589, 3.152, 11.165], [9.932, 1.533, 7.218], [9.367, 4.411, 10.795], [9.552, 9.987, 10.567], [4.449, 7.072, 11.645], [4.771, 2.489, 8.74], [2.134, 0.098, 10.794], [5.074, 4.669, 10.379], [3.667, 1.329, 8.364], [2.898, 6.88, 9.686], [2.744, 3.464, 5.29], [8.448, 7.494, 6.516], [8.058, 5.563, 14.445], [3.571, 8.571, 14.306], [3.612, 7.319, 6.246], [1.639, 3.73, 12.651], [7.721, 10.218, 5.778], [0.664, 5.128, 5.598], [2.115, 6.365, 8.295], [6.062, 6.389, 7.985], [7.86, 6.072, 17.081], [2.249, 4.91, 5.839], [8.604, 1.15, 8.071], [9.87, 1.815, 5.614], [2.809, 3.492, 10.182], [9.387, 8.428, 10.164], [9.192, 5.95, 10.251], [9.361, 3.34, 5.276], [0.924, 1.578, 5.149], [7.606, 2.42, 7.886], [9.434, 7.773, 7.794], [8.337, 8.736, 5.476], [9.764, 7.141, 9.283], [4.711, 6.505, 7.125], [4.802, 2.254, 11.405], [7.852, 10.403, 7.39], [8.884, 10.255, 11.958], [9.651, 4.77, 6.02], [9.295, 4.494, 7.593], [0.645, 6.401, 8.9], [6.132, 10.405, 5.433], [3.072, 6.178, 5.19], [5.507, 5.765, 14.749], [4.128, 8.732, 5.66], [7.008, 7.414, 7.21], [8.808, 6.131, 5.686], [6.715, 4.896, 7.974], [2.352, 7.602, 7.256], [8.033, 10.281, 14.479], [8.712, 0.802, 5.034], [3.126, 9.338, 11.066], [2.51, 1.845, 7.345], [9.022, 0.63, 9.526], [6.571, 5.834, 12.185], [0.251, 3.6, 10.386], [8.679, 1.624, 22.892], [3.305, 6.76, 18.689], [8.808, 10.262, 18.805], [1.127, 8.203, 14.87], [4.686, 3.721, 17.189], [8.648, 3.375, 20.938], [9.946, 5.07, 19.21], [2.106, 8.741, 18.057], [0.994, 8.61, 22.966], [4.438, 8.652, 19.315], [4.405, 10.352, 17.29], [0.478, 2.472, 14.834], [4.803, 5.112, 21.422], [8.682, 8.617, 22.902], [8.646, 10.364, 20.946], [2.59, 6.102, 16.901], [5.923, 3.366, 21.126], [3.433, 1.617, 22.904], [8.651, 6.875, 20.936], [2.002, 1.483, 18.515], [0.678, 6.869, 21.136], [3.222, 3.427, 18.726], [10.468, 6.936, 17.61], [6.995, 0.292, 18.055], [3.434, 8.608, 22.892], [7.392, 6.866, 22.518], [7.14, 3.186, 17.7], [10.058, 5.121, 21.423], [3.618, 3.373, 14.554], [7.49, 8.43, 18.75], [7.387, 3.37, 22.518], [3.399, 6.846, 20.944], [8.764, 6.823, 18.816], [3.09, 10.334, 18.837], [10.059, 8.616, 21.435], [3.393, 10.369, 20.947], [3.394, 3.357, 20.938], [3.432, 5.104, 22.898], [10.059, 1.618, 21.43], [0.992, 1.619, 22.96], [0.989, 5.118, 22.956], [7.39, 10.368, 22.526], [5.848, 8.827, 17.769], [7.402, 5.182, 19.356], [0.671, 3.368, 21.14], [2.143, 10.364, 22.535], [6.243, 8.614, 22.95], [0.672, 10.366, 21.152], [8.727, 3.447, 18.874], [6.194, 5.126, 17.824], [6.238, 5.117, 22.947], [9.471, 1.589, 19.349], [8.679, 5.125, 22.889], [0.739, 5.02, 17.378], [0.874, 1.758, 16.718], [2.618, 6.06, 14.247], [6.224, 8.991, 15.837], [2.142, 6.86, 22.529], [3.771, 5.082, 15.424], [2.376, 0.75, 15.582], [4.802, 1.618, 21.428], [4.598, 5.106, 19.284], [6.24, 1.623, 22.951], [4.538, 1.708, 19.177], [9.89, 8.651, 19.333], [4.81, 8.612, 21.425], [9.347, 3.831, 14.299], [5.918, 10.367, 21.142], [7.076, 7.828, 13.776], [2.143, 3.364, 22.527], [5.924, 6.862, 21.127], [2.076, 5.085, 19.101], [8.012, 2.572, 14.747], [9.221, 4.191, 12.369], [5.742, 1.747, 17.378], [1.946, 7.534, 12.307], [2.092, 3.49, 16.961], [2.316, 2.188, 13.805], [5.74, 1.222, 15.498], [10.096, 3.214, 17.408], [5.082, 6.898, 17.541], [10.103, 5.251, 15.684], [10.208, 10.477, 17.166], [0.432, 8.582, 16.634], [6.579, 0.993, 13.006], [8.872, 8.044, 15.75], [8.776, 6.25, 15.729], [7.835, 0.119, 12.916], [5.201, 1.373, 12.525], [4.177, 10.3, 15.054], [3.927, 0.847, 13.403], [7.049, 1.362, 14.498]]}, "structure_after_r2SCAN": {"cell_angstrom": [10.5, 10.5, 28.0], "elements": "Si Si Si O Si O Si O O O O Si Si Si Si O O Si O Si Si O O Si O Si O O Si O O Si O Si O Si Si O Si Si Si O O O O O O O O Si O O O O Si O O O O O O O O O O O O O O O O O O Hf Hf O O O O O O O O O Hf O O O O O O O O Hf O O O Hf O Hf O O Hf O Hf Hf Hf O O O Hf O O Hf Hf O O Hf O O Hf Hf O O O Hf Hf O O Hf Hf O Hf O O O O Hf Hf O O Hf O O O O Zr O O Zr O O O O O Zr O O Be Be Be Zr O Be", "tags": "10111100011101110101110110100110100001000111000001010100100100000101011121111211211122212221211122121122112222222211222211212111121121211212122111111111111111111111", "positions_angstrom": [[3.07, 7.632, 11.097], [4.583, 10.281, 5.959], [5.566, 6.073, 10.929], [0.696, 10.015, 10.339], [7.713, 8.704, 14.915], [8.173, 3.725, 9.931], [7.96, 3.932, 8.345], [3.571, 0.845, 5.201], [2.392, 4.998, 7.464], [1.785, 1.403, 11.68], [6.04, 6.832, 9.562], [6.826, 6.132, 13.717], [2.43, 1.911, 5.718], [2.387, 7.488, 13.878], [4.441, 3.19, 10.213], [2.932, 0.733, 9.594], [4.439, 0.126, 7.562], [1.571, 3.084, 11.143], [9.932, 1.533, 7.218], [9.379, 4.392, 10.771], [9.577, 9.983, 10.523], [4.483, 7.054, 11.648], [4.771, 2.489, 8.74], [2.129, 0.033, 10.742], [5.045, 4.665, 10.366], [3.667, 1.329, 8.364], [2.936, 6.829, 9.68], [2.744, 3.464, 5.29], [8.448, 7.494, 6.516], [8.148, 5.471, 14.402], [3.637, 8.48, 14.254], [3.612, 7.319, 6.246], [1.634, 3.634, 12.647], [7.721, 10.218, 5.778], [0.664, 5.128, 5.598], [2.115, 6.365, 8.295], [6.062, 6.389, 7.985], [7.964, 5.92, 17.045], [2.249, 4.91, 5.839], [8.604, 1.15, 8.071], [9.87, 1.815, 5.614], [2.811, 3.431, 10.201], [9.328, 8.422, 10.175], [9.216, 5.94, 10.261], [9.361, 3.34, 5.276], [0.924, 1.578, 5.149], [7.606, 2.42, 7.886], [9.434, 7.773, 7.794], [8.337, 8.736, 5.476], [9.755, 7.148, 9.286], [4.711, 6.505, 7.125], [4.835, 2.263, 11.425], [7.852, 10.403, 7.39], [9.07, 10.294, 11.984], [9.651, 4.77, 6.02], [9.295, 4.494, 7.593], [0.659, 6.446, 8.928], [6.132, 10.405, 5.433], [3.072, 6.178, 5.19], [5.61, 5.665, 14.727], [4.128, 8.732, 5.66], [7.008, 7.414, 7.21], [8.808, 6.131, 5.686], [6.715, 4.896, 7.974], [2.352, 7.602, 7.256], [8.104, 10.184, 14.445], [8.712, 0.802, 5.034], [3.091, 9.276, 11.088], [2.51, 1.845, 7.345], [8.985, 0.641, 9.542], [6.603, 5.761, 12.153], [0.253, 3.569, 10.356], [8.755, 1.492, 22.851], [3.397, 6.63, 18.636], [8.89, 10.138, 18.76], [1.214, 8.078, 14.867], [4.766, 3.59, 17.149], [8.725, 3.242, 20.897], [10.03, 4.938, 19.181], [2.199, 8.621, 18.012], [1.07, 8.478, 22.925], [4.531, 8.534, 19.273], [4.491, 10.229, 17.235], [0.558, 2.36, 14.812], [4.879, 4.98, 21.381], [8.758, 8.484, 22.861], [8.722, 10.231, 20.905], [2.684, 5.966, 16.872], [5.999, 3.233, 21.085], [3.509, 1.484, 22.863], [8.728, 6.742, 20.896], [2.1, 1.355, 18.477], [0.755, 6.736, 21.096], [3.302, 3.295, 18.678], [10.559, 6.806, 17.585], [7.076, 0.157, 18.019], [3.51, 8.475, 22.851], [7.469, 6.733, 22.477], [7.213, 3.046, 17.704], [10.135, 4.988, 21.382], [3.668, 3.278, 14.518], [7.581, 8.3, 18.692], [7.463, 3.237, 22.477], [3.476, 6.713, 20.903], [8.846, 6.695, 18.771], [3.185, 10.208, 18.791], [10.135, 8.483, 21.394], [3.469, 10.237, 20.906], [3.47, 3.224, 20.897], [3.508, 4.971, 22.857], [10.136, 1.485, 21.389], [1.068, 1.486, 22.92], [1.066, 4.986, 22.915], [7.466, 10.235, 22.485], [5.937, 8.7, 17.717], [7.486, 5.066, 19.325], [0.747, 3.235, 21.099], [2.22, 10.231, 22.495], [6.32, 8.481, 22.909], [0.748, 10.233, 21.111], [8.82, 3.311, 18.83], [6.285, 4.986, 17.793], [6.314, 4.984, 22.906], [9.554, 1.458, 19.319], [8.756, 4.992, 22.848], [0.815, 4.891, 17.342], [0.964, 1.63, 16.664], [2.72, 5.958, 14.217], [6.308, 8.874, 15.795], [2.218, 6.727, 22.488], [3.871, 4.976, 15.384], [2.463, 0.636, 15.548], [4.878, 1.485, 21.387], [4.689, 4.974, 19.245], [6.316, 1.49, 22.91], [4.628, 1.571, 19.143], [9.972, 8.527, 19.295], [4.886, 8.479, 21.384], [9.436, 3.742, 14.251], [5.994, 10.234, 21.101], [7.166, 7.732, 13.732], [2.219, 3.231, 22.486], [6.001, 6.73, 21.086], [2.167, 4.954, 19.068], [8.109, 2.483, 14.738], [9.258, 4.129, 12.344], [5.828, 1.613, 17.338], [1.969, 7.429, 12.297], [2.17, 3.359, 16.931], [2.374, 2.095, 13.742], [5.824, 1.121, 15.455], [10.183, 3.085, 17.381], [5.176, 6.767, 17.505], [10.194, 5.138, 15.655], [10.291, 10.36, 17.141], [0.506, 8.464, 16.619], [6.671, 0.947, 12.96], [8.941, 7.939, 15.735], [8.865, 6.129, 15.688], [7.953, 0.092, 12.894], [5.28, 1.336, 12.492], [4.251, 10.203, 14.991], [4.005, 0.764, 13.354], [7.12, 1.307, 14.462]]}, "run_times": ["melt and quench of 2 cells with the learned potential PET-MAD, 64 runs (164 atoms): 2,131 to 5,766 s each on 4 vCPUs (AMD EPYC, Intel Xeon).", "r²SCAN relaxation, 128 runs (164 atoms): 101 to 643 s each on 16 vCPUs (AMD EPYC, Intel Xeon).", "HSE06 single point, 4 runs (164 atoms): 531 to 794 s each on 16 vCPUs (AMD EPYC, Intel Xeon)."]}